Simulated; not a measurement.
{"series": "A free film of SnO2, about 1.5 nm thick, at its crystal's own lattice, bare", "what_changes": "the phase and its face", "about": "These values are gathered from the members' own records, and the series may have further members that aren't given here. A pair of members is compared in the methods that have both. The methods disagree on it if two put it in opposite orders, each by more than any stated margin, and it's otherwise too close to tell if one is within that margin. Signs are counted likewise. A percentage is null where the mean size is within the margin. Agreement between methods doesn't show that they're right.", "quantities": [{"quantity": "the mean surface energy of its two faces, in J/m²", "methods_and_checks": ["Single points, in VASP unless another code is named, on r²SCAN+rVV10 structures that the learned potential PET-MAD searched, at 0 K with static nuclei. One-shot HSE06 is HSE06's energy and levels on r²SCAN+rVV10's orbitals, without self-consistency. r²SCAN+rVV10's bare surface energies, as means over Wulff shapes, against 17 measured on oxides, nearly all by calorimetry on powders: 28% off on average (our mark is 25%), and 7 are too large in size; the changes between them are 79% off (mark 50%), and 37 of 49 go the right way. This missed our marks. The measurements disagree too: monoclinic ZrO2 has 3.45 J/m² by its heat of solution (Radha et al., 2009), and 1.93 by that of adsorbing water (Drazin and Castro, 2015). r²SCAN+rVV10's shifts of the outer atoms, against 18 from diffraction on TiO2, Al2O3, MgO and ZnO: 64% off on average (our mark is 40%), and 12 are too large in size; 16 of 18 have the right sign. This missed our marks. A search with twice the effort, from another seed, found a lower form, by over 0.02 J/m², in 0 of 40 bare films that keep their phase. The largest gain was 0.00 J/m², or 0% of their mean surface energy. The records give the forms so found, but a film with no such start may have missed as much."], "members": [{"member": "rutile (P4₂/mnm), (001) with 10 layers (1.6 nm)", "r²SCAN+rVV10": 2.346, "r²SCAN": 2.138, "PBEsol": 1.981, "LDA": 2.235, "one-shot HSE06": 2.049}, {"member": "rutile (P4₂/mnm), (100) with 6 layers (1.4 nm)", "r²SCAN+rVV10": 1.682, "r²SCAN": 1.453, "PBEsol": 1.267, "LDA": 1.537, "one-shot HSE06": 1.344}, {"member": "rutile (P4₂/mnm), (101) with 6 layers (1.6 nm)", "r²SCAN+rVV10": 1.932, "r²SCAN": 1.723, "PBEsol": 1.557, "LDA": 1.8, "one-shot HSE06": 1.64}, {"member": "rutile (P4₂/mnm), (110) with 4 layers (1.3 nm)", "r²SCAN+rVV10": 1.516, "r²SCAN": 1.304, "PBEsol": 1.137, "LDA": 1.346, "one-shot HSE06": 1.215}, {"member": "α-PbO₂-type (Pbcn), (001) with 6 layers (1.6 nm)", "r²SCAN+rVV10": 1.893, "r²SCAN": 1.66, "PBEsol": 1.51, "LDA": 1.768, "one-shot HSE06": 1.555}, {"member": "α-PbO₂-type (Pbcn), (100) with 6 layers (1.4 nm)", "r²SCAN+rVV10": 2.148, "r²SCAN": 1.918, "PBEsol": 1.721, "LDA": 1.941, "one-shot HSE06": 1.799}, {"member": "α-PbO₂-type (Pbcn), (110) with 4 layers (1.4 nm)", "r²SCAN+rVV10": 1.715, "r²SCAN": 1.506, "PBEsol": 1.349, "LDA": 1.529, "one-shot HSE06": 1.401}], "agreement": {"margin": 0.02, "all methods": {"on_each_member's_sign": {"agree": 7, "disagree": 0}, "on_each_pair's_order": {"agree": 20, "disagree": 0, "too_close_to_tell": 1}}, "r²SCAN against r²SCAN+rVV10": {"on_each_member's_sign": {"agree": 7, "disagree": 0}, "on_each_pair's_order": {"agree": 21, "disagree": 0}, "mean_difference": -0.219, "mean_absolute_difference_as_percent_of_the_mean_size": 11.6, "mean_absolute_difference_in_changes_between_members_as_percent_of_their_mean_size": 3.8}, "PBEsol against r²SCAN+rVV10": {"on_each_member's_sign": {"agree": 7, "disagree": 0}, "on_each_pair's_order": {"agree": 21, "disagree": 0}, "mean_difference": -0.387, "mean_absolute_difference_as_percent_of_the_mean_size": 20.5, "mean_absolute_difference_in_changes_between_members_as_percent_of_their_mean_size": 8.0}, "LDA against r²SCAN+rVV10": {"on_each_member's_sign": {"agree": 7, "disagree": 0}, "on_each_pair's_order": {"agree": 20, "disagree": 0, "too_close_to_tell": 1}, "mean_difference": -0.154, "mean_absolute_difference_as_percent_of_the_mean_size": 8.1, "mean_absolute_difference_in_changes_between_members_as_percent_of_their_mean_size": 12.3}, "one-shot HSE06 against r²SCAN+rVV10": {"on_each_member's_sign": {"agree": 7, "disagree": 0}, "on_each_pair's_order": {"agree": 21, "disagree": 0}, "mean_difference": -0.318, "mean_absolute_difference_as_percent_of_the_mean_size": 16.8, "mean_absolute_difference_in_changes_between_members_as_percent_of_their_mean_size": 8.0}}}, {"quantity": "the film's energy over the compound's usual crystal, in meV per cation", "methods_and_checks": ["Single points, in VASP unless another code is named, on r²SCAN+rVV10 structures that the learned potential PET-MAD searched, at 0 K with static nuclei. One-shot HSE06 is HSE06's energy and levels on r²SCAN+rVV10's orbitals, without self-consistency. r²SCAN+rVV10's bare surface energies, as means over Wulff shapes, against 17 measured on oxides, nearly all by calorimetry on powders: 28% off on average (our mark is 25%), and 7 are too large in size; the changes between them are 79% off (mark 50%), and 37 of 49 go the right way. This missed our marks. The measurements disagree too: monoclinic ZrO2 has 3.45 J/m² by its heat of solution (Radha et al., 2009), and 1.93 by that of adsorbing water (Drazin and Castro, 2015). r²SCAN+rVV10's shifts of the outer atoms, against 18 from diffraction on TiO2, Al2O3, MgO and ZnO: 64% off on average (our mark is 40%), and 12 are too large in size; 16 of 18 have the right sign. This missed our marks. A search with twice the effort, from another seed, found a lower form, by over 0.02 J/m², in 0 of 40 bare films that keep their phase. The largest gain was 0.00 J/m², or 0% of their mean surface energy. The records give the forms so found, but a film with no such start may have missed as much."], "members": [{"member": "rutile (P4₂/mnm), (001) with 10 layers (1.6 nm)", "r²SCAN+rVV10": 660.1, "r²SCAN": 601.7, "PBEsol": 557.4, "LDA": 628.9, "one-shot HSE06": 576.5}, {"member": "rutile (P4₂/mnm), (100) with 6 layers (1.4 nm)", "r²SCAN+rVV10": 531.7, "r²SCAN": 459.3, "PBEsol": 400.7, "LDA": 485.9, "one-shot HSE06": 424.8}, {"member": "rutile (P4₂/mnm), (101) with 6 layers (1.6 nm)", "r²SCAN+rVV10": 546.3, "r²SCAN": 487.3, "PBEsol": 440.2, "LDA": 509.2, "one-shot HSE06": 463.9}, {"member": "rutile (P4₂/mnm), (110) with 4 layers (1.3 nm)", "r²SCAN+rVV10": 508.3, "r²SCAN": 437.2, "PBEsol": 381.1, "LDA": 451.4, "one-shot HSE06": 407.6}, {"member": "α-PbO₂-type (Pbcn), (001) with 6 layers (1.6 nm)", "r²SCAN+rVV10": 574.4, "r²SCAN": 518.0, "PBEsol": 467.6, "LDA": 534.6, "one-shot HSE06": 497.4}, {"member": "α-PbO₂-type (Pbcn), (100) with 6 layers (1.4 nm)", "r²SCAN+rVV10": 710.8, "r²SCAN": 648.3, "PBEsol": 578.7, "LDA": 642.0, "one-shot HSE06": 620.3}, {"member": "α-PbO₂-type (Pbcn), (110) with 4 layers (1.4 nm)", "r²SCAN+rVV10": 560.9, "r²SCAN": 506.7, "PBEsol": 451.3, "LDA": 500.1, "one-shot HSE06": 484.0}], "agreement": {"margin": 3.0, "all methods": {"on_each_member's_sign": {"agree": 7, "disagree": 0}, "on_each_pair's_order": {"agree": 20, "disagree": 1}}, "r²SCAN against r²SCAN+rVV10": {"on_each_member's_sign": {"agree": 7, "disagree": 0}, "on_each_pair's_order": {"agree": 21, "disagree": 0}, "mean_difference": -62.0, "mean_absolute_difference_as_percent_of_the_mean_size": 10.6, "mean_absolute_difference_in_changes_between_members_as_percent_of_their_mean_size": 9.9}, "PBEsol against r²SCAN+rVV10": {"on_each_member's_sign": {"agree": 7, "disagree": 0}, "on_each_pair's_order": {"agree": 21, "disagree": 0}, "mean_difference": -116.0, "mean_absolute_difference_as_percent_of_the_mean_size": 19.9, "mean_absolute_difference_in_changes_between_members_as_percent_of_their_mean_size": 17.7}, "LDA against r²SCAN+rVV10": {"on_each_member's_sign": {"agree": 7, "disagree": 0}, "on_each_pair's_order": {"agree": 20, "disagree": 1}, "mean_difference": -48.6, "mean_absolute_difference_as_percent_of_the_mean_size": 8.3, "mean_absolute_difference_in_changes_between_members_as_percent_of_their_mean_size": 19.9}, "one-shot HSE06 against r²SCAN+rVV10": {"on_each_member's_sign": {"agree": 7, "disagree": 0}, "on_each_pair's_order": {"agree": 21, "disagree": 0}, "mean_difference": -88.3, "mean_absolute_difference_as_percent_of_the_mean_size": 15.1, "mean_absolute_difference_in_changes_between_members_as_percent_of_their_mean_size": 16.3}}}, {"quantity": "the film's gap, in eV", "methods_and_checks": ["Single points, in VASP unless another code is named, on r²SCAN+rVV10 structures that the learned potential PET-MAD searched, at 0 K with static nuclei. One-shot HSE06 is HSE06's energy and levels on r²SCAN+rVV10's orbitals, without self-consistency. The crystals' ionisation energies in HSE06, one-shot or self-consistent, against 9 from photoemission on oxides and GaN: 7% off on average (our mark is 10%), and 3 are too large in size; the changes between them are 71% off (mark 50%), and 24 of 27 go the right way. This missed our marks. A search with twice the effort, from another seed, found a lower form, by over 0.02 J/m², in 0 of 40 bare films that keep their phase. The largest gain was 0.00 J/m², or 0% of their mean surface energy. The records give the forms so found, but a film with no such start may have missed as much. One-shot gaps are wider than self-consistent ones by 10% in TiO2, 32% in CeO2, and within 5% of them in our other compounds that had both."], "members": [{"member": "rutile (P4₂/mnm), (001) with 10 layers (1.6 nm)", "r²SCAN+rVV10": 1.19, "one-shot HSE06": 2.32}, {"member": "rutile (P4₂/mnm), (100) with 6 layers (1.4 nm)", "r²SCAN+rVV10": 2.08, "one-shot HSE06": 3.06}, {"member": "rutile (P4₂/mnm), (101) with 6 layers (1.6 nm)", "r²SCAN+rVV10": 1.33, "one-shot HSE06": 2.37}, {"member": "rutile (P4₂/mnm), (110) with 4 layers (1.3 nm)", "r²SCAN+rVV10": 1.41, "one-shot HSE06": 2.44}, {"member": "α-PbO₂-type (Pbcn), (001) with 6 layers (1.6 nm)", "r²SCAN+rVV10": 1.24, "one-shot HSE06": 2.28}, {"member": "α-PbO₂-type (Pbcn), (100) with 6 layers (1.4 nm)", "r²SCAN+rVV10": 1.68, "one-shot HSE06": 2.71}, {"member": "α-PbO₂-type (Pbcn), (110) with 4 layers (1.4 nm)", "r²SCAN+rVV10": 1.71, "one-shot HSE06": 2.81}], "agreement": {"margin": 0.05, "one-shot HSE06 against r²SCAN+rVV10": {"on_each_member's_sign": {"agree": 7, "disagree": 0}, "on_each_pair's_order": {"agree": 18, "disagree": 0, "too_close_to_tell": 3}, "mean_difference": 1.05, "mean_absolute_difference_as_percent_of_the_mean_size": 69.1, "mean_absolute_difference_in_changes_between_members_as_percent_of_their_mean_size": 15.2}}}, {"quantity": "the crystal's ionisation energy through the film's faces, as their mean, in eV", "methods_and_checks": ["Single points, in VASP unless another code is named, on r²SCAN+rVV10 structures that the learned potential PET-MAD searched, at 0 K with static nuclei. One-shot HSE06 is HSE06's energy and levels on r²SCAN+rVV10's orbitals, without self-consistency. The crystals' ionisation energies in HSE06, one-shot or self-consistent, against 9 from photoemission on oxides and GaN: 7% off on average (our mark is 10%), and 3 are too large in size; the changes between them are 71% off (mark 50%), and 24 of 27 go the right way. This missed our marks. A search with twice the effort, from another seed, found a lower form, by over 0.02 J/m², in 0 of 40 bare films that keep their phase. The largest gain was 0.00 J/m², or 0% of their mean surface energy. The records give the forms so found, but a film with no such start may have missed as much. One-shot gaps are wider than self-consistent ones by 10% in TiO2, 32% in CeO2, and within 5% of them in our other compounds that had both."], "members": [{"member": "rutile (P4₂/mnm), (001) with 10 layers (1.6 nm)", "r²SCAN+rVV10": 6.61, "one-shot HSE06": 7.49}, {"member": "rutile (P4₂/mnm), (100) with 6 layers (1.4 nm)", "r²SCAN+rVV10": 8.36, "one-shot HSE06": 9.23}, {"member": "rutile (P4₂/mnm), (101) with 6 layers (1.6 nm)", "r²SCAN+rVV10": 7.79, "one-shot HSE06": 8.66}, {"member": "rutile (P4₂/mnm), (110) with 4 layers (1.3 nm)", "r²SCAN+rVV10": 8.32, "one-shot HSE06": 9.19}, {"member": "α-PbO₂-type (Pbcn), (001) with 6 layers (1.6 nm)", "r²SCAN+rVV10": 8.28, "one-shot HSE06": 9.13}, {"member": "α-PbO₂-type (Pbcn), (100) with 6 layers (1.4 nm)", "r²SCAN+rVV10": 8.93, "one-shot HSE06": 9.78}, {"member": "α-PbO₂-type (Pbcn), (110) with 4 layers (1.4 nm)", "r²SCAN+rVV10": 7.92, "one-shot HSE06": 8.74}], "agreement": {"margin": 0.05, "one-shot HSE06 against r²SCAN+rVV10": {"on_each_member's_sign": {"agree": 7, "disagree": 0}, "on_each_pair's_order": {"agree": 19, "disagree": 0, "too_close_to_tell": 2}, "mean_difference": 0.859, "mean_absolute_difference_as_percent_of_the_mean_size": 10.7, "mean_absolute_difference_in_changes_between_members_as_percent_of_their_mean_size": 2.8}}}, {"quantity": "the mean surface stress, in N/m", "methods_and_checks": ["Single points, in VASP unless another code is named, on r²SCAN+rVV10 structures that the learned potential PET-MAD searched, at 0 K with static nuclei. One-shot HSE06 is HSE06's energy and levels on r²SCAN+rVV10's orbitals, without self-consistency. It hasn't been checked against measurements. A search with twice the effort, from another seed, found a lower form, by over 0.02 J/m², in 0 of 40 bare films that keep their phase. The largest gain was 0.00 J/m², or 0% of their mean surface energy. The records give the forms so found, but a film with no such start may have missed as much."], "members": [{"member": "rutile (P4₂/mnm), (001) with 10 layers (1.6 nm)", "r²SCAN+rVV10": 2.7}, {"member": "rutile (P4₂/mnm), (100) with 6 layers (1.4 nm)", "r²SCAN+rVV10": 2.29}, {"member": "rutile (P4₂/mnm), (101) with 6 layers (1.6 nm)", "r²SCAN+rVV10": 3.18}, {"member": "rutile (P4₂/mnm), (110) with 4 layers (1.3 nm)", "r²SCAN+rVV10": 1.15}, {"member": "α-PbO₂-type (Pbcn), (001) with 6 layers (1.6 nm)", "r²SCAN+rVV10": 2.72}, {"member": "α-PbO₂-type (Pbcn), (100) with 6 layers (1.4 nm)", "r²SCAN+rVV10": -1.87}, {"member": "α-PbO₂-type (Pbcn), (110) with 4 layers (1.4 nm)", "r²SCAN+rVV10": -1.48}]}]}